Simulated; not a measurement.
{"formula": "HfTiZnIn", "space_group": "P4mm", "property": "optical response and colour of a metal", "method": {"name": "r²SCAN", "program": "dft", "known_error": "In our tests on 21 metals, its reflectance near 633 nm missed the measured one by 4 percentage points in the median, but by 19 to 28 in copper, TiN and AuAl₂, and in an earlier test by 38 in VN."}, "notes": ["The spectrum is that of independent particles, without local fields or spin–orbit coupling. The free electrons' damping isn't calculated, but taken as 0.1 eV. The transitions between bands are smeared by 0.1 eV, and their lifetimes, which would smooth peaks and dips, are left out.", "A reflectance is a flat surface's at normal incidence, and the colour is that of its mirror reflection in daylight. They and ε are means over polarisations. The film is free-standing and has that mean ε, and the sunlight is AM1.5G. The sphere is far smaller than the wavelength, and a value for a range is a mean over photon energy.", "These are the figures of the magnetic order that is given, and can change much with that order. The plasma energy and colour can be far off if the moments are false.", "The lowest plasmon is taken as the first energy at which ε₁ rises through zero with an ε₂ under 2, or under 5 if that zero is sharp. The strongest peak of energy loss can lie far higher. Over 8 eV ε₁ often grazes zero, so the plasmon can be many eV wide, and another zero could have counted. Its energy hasn't been tested against measurement.", "The remaining notes are on the crystal's structure and ground state.", "r²SCAN can give a metal moments that are too large, or that the real one lacks, and can choose the wrong order."], "caution": "The crystal's structure or ground state is in some doubt; see the notes after the results.", "values": {"unscreened_plasma_energy_of_free_electrons_eV": 3.82, "least_unscreened_plasma_energy_over_polarisations_eV": 2.73, "polarisation_of_plasmon_and_onset": "across c", "lowest_plasmon_eV": 14.33, "interband_onset_eV": null, "reflectance_percent": {"450 nm": 47, "550 nm": 49, "633 nm": 52, "650 nm": 52}, "permittivity_at_633_nm": {"ε1": 0.15, "ε2": 18}, "interband_ε2": {"0.5 eV": 52, "0.75 eV": 43, "1 eV": 34, "1.25 eV": 27, "1.5 eV": 22, "2 eV": 18, "3 eV": 12, "5 eV": 12}, "colour_CIELAB": {"L*": 76, "a*": 1, "b*": 2, "C*": 3}, "sunlight_absorbed_by_an_opaque_piece_percent": 44, "daylight_through_a_10_nm_film_percent": 27, "width_of_hyperbolic_range_eV": 0.0, "absorption_of_a_small_sphere_in_water_um2_per_um3": {"400 to 700 nm": 16, "700 to 1350 nm": 5.8}, "mean_interband_ε2_from_800_to_2500_nm": 34}, "structure": {"cell": {"a": 2.992, "c": 8.264}, "sites": [["Hf", "1a", 0, 0, 0], ["Ti", "1a", 0, 0, 0.4521], ["Zn", "1b", 0.5, 0.5, 0.233], ["In", "1b", 0.5, 0.5, 0.7166]], "relaxed_in": "r²SCAN", "starting_structure": "a calculated one from the Alexandria database"}, "ground_state": {"method": "r²SCAN", "program": "dft", "energy_above_hull_meV_per_atom": 43, "magnetic_order": "ferromagnetic", "kind_of_order_is_decided_in_this_method": false}, "notes_on_the_results": {"notes": ["The free electrons' plasma energy is 3.82 eV (4.3 across c and 2.7 along c). The plasmon is given for light polarised across c, where the crystal conducts best. That polarisation's ε₁ first rises through zero at 1.58 eV, but with an ε₂ of 20 that is too damped to count as a plasmon. The lowest zero that is sharp, or has little loss, is the plasmon at 14.33 eV.", "Up to 8 eV, the mean ε₂ of the transitions between bands has a local peak of 12 at 5.0 eV. For light polarised across c, the ε₂ of the transitions between bands is already over 1 at 0.3 eV, the lowest energy that is looked at, so no onset is given. A clear window, in which it stays under 1 just above the plasmon, is looked for only where the plasmon lies under 5 eV.", "The absorption of a small sphere of it in water has no strong, clear peak between 0.5 and 5 eV, but rises to 42 μm² per μm³ by 5 eV. The sphere's plasmon needs ε₁ near −3.5 and a small ε₂.", "From 5.23 eV to 6.05 eV, ε₁ is negative for one polarisation and positive for another, and that is the widest of several such stretches. But to count as hyperbolic it has to be larger in size than ε₂ in both, and no such range is 0.05 eV wide. Within that stretch it comes nearest at 5.88 eV, where ε is −5.3 + 8.4i across c and 1.7 + 9.1i along c.", "The remaining notes are on the crystal's structure and ground state.", "The magnetic order is undecided, since the lowest states are too close to rank with confidence."]}, "run_times": {"this_property": ["r²SCAN single point with independent-particle optics (4 atoms, 3,072 k-points, 1,536-point k-mesh for the optics, 66 bands, k·p interpolation between the k-points, spin-polarised): 3.0 min on 4 vCPUs (AMD EPYC)."]}}